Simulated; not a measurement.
{"formula": "NiSb2O4", "space_group": "P4_2/mbc", "property": "shifts of the vibrations at Γ with pressure", "method": {"name": "harmonic modes at Γ, from force constants by displacements in r²SCAN+U, in cells with 2% less and more volume, with the shape and atoms relaxed, in the same magnetic order", "program": "The DFT code, with our own scripts for the modes and their slopes", "known_error": "We haven't tested a magnet's slopes against measurement, but in 14 insulators without moments, half of 62 measured slopes, all under 10 cm⁻¹ per GPa, were met within 0.4."}, "notes": ["A Grüneisen parameter is −d ln ν/d ln V, and a slope is that times the frequency over the bulk modulus, both at zero pressure and 0 K.", "In our tests, two codes' Grüneisen parameters differed by up to 0.15 for lines above 170 cm⁻¹, and mostly by up to 0.4 for those from 90 to 150, and none under 90 was compared. For a line near 90 cm⁻¹ that pressure softens fast, they were −5.9 and −4.4.", "Polar modes are taken at their transverse frequencies.", "The values leave out spin–orbit coupling.", "The remaining notes are on the crystal's structure and ground state.", "In our tests on oxides of divalent Mn or Ni, the gap in r²SCAN with a U was mostly too narrow, by up to 1.8 eV.", "r²SCAN+U can choose the wrong magnetic order, or give one to a crystal that really has none."], "structure": {"cell": {"a": 8.436, "c": 5.948}, "sites": [["Ni", "4d", 0, 0.5, 0.25], ["Sb", "8h", 0.1645, 0.1725, 0], ["O", "8g", 0.1767, 0.6767, 0.25], ["O", "8h", 0.1367, 0.4011, 0]], "relaxed_in": "r²SCAN+U (U = 2.4 eV on Ni)", "starting_structure": "a measured one from the Crystallography Open Database"}, "values": {"highest_mode_slope_cm-1_per_GPa": 6.3, "highest_mode_gruneisen_parameter": 0.55, "least_gruneisen_parameter_of_modes_from_50_cm-1": -3.4, "modes": [{"frequency_cm-1": 53, "symmetry": "Eg", "allowed_in": "Raman", "gruneisen_parameter": -1.6, "slope_cm-1_per_GPa": -1.3, "kinetic_energy_and_motion": "Sb 87%"}, {"frequency_cm-1": 59, "symmetry": "B1u", "allowed_in": "neither Raman nor infrared", "gruneisen_parameter": -3.4, "slope_cm-1_per_GPa": -3.1, "kinetic_energy_and_motion": "Sb 74%, O 19%"}, {"frequency_cm-1": 65, "symmetry": "B1g", "allowed_in": "Raman", "gruneisen_parameter": 1.9, "slope_cm-1_per_GPa": 2.0, "kinetic_energy_and_motion": "Sb 79%, O 21%"}, {"frequency_cm-1": 85, "symmetry": "A2g", "allowed_in": "neither Raman nor infrared", "gruneisen_parameter": 0.2, "slope_cm-1_per_GPa": 0.3, "kinetic_energy_and_motion": "Sb 83%"}, {"frequency_cm-1": 95, "symmetry": "Eu", "allowed_in": "infrared", "gruneisen_parameter": 1.1, "slope_cm-1_per_GPa": 1.6, "kinetic_energy_and_motion": "Sb 80%"}, {"frequency_cm-1": 99, "symmetry": "Eu", "allowed_in": "infrared", "gruneisen_parameter": 1.2, "slope_cm-1_per_GPa": 1.9, "kinetic_energy_and_motion": "Sb 73%"}, {"frequency_cm-1": 100, "symmetry": "A2u", "allowed_in": "infrared", "gruneisen_parameter": -0.3, "slope_cm-1_per_GPa": -0.6, "kinetic_energy_and_motion": "O 48%, Ni 28%, Sb 23%"}, {"frequency_cm-1": 107, "symmetry": "A2g", "allowed_in": "neither Raman nor infrared", "gruneisen_parameter": 1.6, "slope_cm-1_per_GPa": 2.6, "kinetic_energy_and_motion": "Sb 82%, O 17%"}, {"frequency_cm-1": 114, "symmetry": "A1g", "allowed_in": "Raman", "gruneisen_parameter": 0.9, "slope_cm-1_per_GPa": 1.6, "kinetic_energy_and_motion": "Sb 89%"}, {"frequency_cm-1": 123, "symmetry": "B1u", "allowed_in": "neither Raman nor infrared", "gruneisen_parameter": -0.3, "slope_cm-1_per_GPa": -0.6, "kinetic_energy_and_motion": "O 49%, Ni 32%, Sb 19%"}, {"frequency_cm-1": 126, "symmetry": "B1g", "allowed_in": "Raman", "gruneisen_parameter": 0.3, "slope_cm-1_per_GPa": 0.5, "kinetic_energy_and_motion": "Sb 94%"}, {"frequency_cm-1": 126, "symmetry": "Eg", "allowed_in": "Raman", "gruneisen_parameter": -1.1, "slope_cm-1_per_GPa": -2.1, "kinetic_energy_and_motion": "O 71%, Sb 16%"}, {"frequency_cm-1": 134, "symmetry": "B2g", "allowed_in": "Raman", "gruneisen_parameter": 1.5, "slope_cm-1_per_GPa": 3.2, "kinetic_energy_and_motion": "Sb 87%"}, {"frequency_cm-1": 148, "symmetry": "Eu", "allowed_in": "infrared", "gruneisen_parameter": 0.3, "slope_cm-1_per_GPa": 0.7, "kinetic_energy_and_motion": "Sb 72%, O 24%"}, {"frequency_cm-1": 148, "symmetry": "B1u", "allowed_in": "neither Raman nor infrared", "gruneisen_parameter": 0.0, "slope_cm-1_per_GPa": 0.0, "kinetic_energy_and_motion": "O 64%, Ni 36%"}, {"frequency_cm-1": 153, "symmetry": "Eg", "allowed_in": "Raman", "gruneisen_parameter": 0.4, "slope_cm-1_per_GPa": 1.0, "kinetic_energy_and_motion": "Sb 40%, Ni 33%, O 27%"}, {"frequency_cm-1": 168, "symmetry": "Eu", "allowed_in": "infrared", "gruneisen_parameter": 0.8, "slope_cm-1_per_GPa": 2.0, "kinetic_energy_and_motion": "O 44%, Ni 39%, Sb 17%"}, {"frequency_cm-1": 175, "symmetry": "A1g", "allowed_in": "Raman", "gruneisen_parameter": 1.25, "slope_cm-1_per_GPa": 3.4, "kinetic_energy_and_motion": "Sb 75%, O 25%"}, {"frequency_cm-1": 183, "symmetry": "B2g", "allowed_in": "Raman", "gruneisen_parameter": 1.13, "slope_cm-1_per_GPa": 3.2, "kinetic_energy_and_motion": "Sb 85%, O 15%"}, {"frequency_cm-1": 183, "symmetry": "A2u", "allowed_in": "infrared", "gruneisen_parameter": -0.2, "slope_cm-1_per_GPa": -0.6, "kinetic_energy_and_motion": "O 66%, Ni 30%"}, {"frequency_cm-1": 185, "symmetry": "A1u", "allowed_in": "neither Raman nor infrared", "gruneisen_parameter": 0.49, "slope_cm-1_per_GPa": 1.4, "kinetic_energy_and_motion": "Sb 87%"}, {"frequency_cm-1": 199, "symmetry": "B2u", "allowed_in": "neither Raman nor infrared", "gruneisen_parameter": 0.41, "slope_cm-1_per_GPa": 1.3, "kinetic_energy_and_motion": "Sb 93%"}, {"frequency_cm-1": 199, "symmetry": "A2g", "allowed_in": "neither Raman nor infrared", "gruneisen_parameter": -0.18, "slope_cm-1_per_GPa": -0.6, "kinetic_energy_and_motion": "O 77%, Ni 18%"}, {"frequency_cm-1": 211, "symmetry": "Eg", "allowed_in": "Raman", "gruneisen_parameter": 0.88, "slope_cm-1_per_GPa": 2.9, "kinetic_energy_and_motion": "Ni 85%"}, {"frequency_cm-1": 237, "symmetry": "Eu", "allowed_in": "infrared", "gruneisen_parameter": 1.47, "slope_cm-1_per_GPa": 5.4, "kinetic_energy_and_motion": "Ni 56%, Sb 35%"}, {"frequency_cm-1": 238, "symmetry": "Eg", "allowed_in": "Raman", "gruneisen_parameter": 1.66, "slope_cm-1_per_GPa": 6.1, "kinetic_energy_and_motion": "Ni 59%, Sb 39%"}, {"frequency_cm-1": 242, "symmetry": "B1g", "allowed_in": "Raman", "gruneisen_parameter": 0.12, "slope_cm-1_per_GPa": 0.5, "kinetic_energy_and_motion": "Ni 56%, O 42%"}, {"frequency_cm-1": 254, "symmetry": "B1g", "allowed_in": "Raman", "gruneisen_parameter": -0.13, "slope_cm-1_per_GPa": -0.5, "kinetic_energy_and_motion": "O 91%"}, {"frequency_cm-1": 269, "symmetry": "Eu", "allowed_in": "infrared", "gruneisen_parameter": 0.28, "slope_cm-1_per_GPa": 1.2, "kinetic_energy_and_motion": "O 74%, Ni 22%"}, {"frequency_cm-1": 302, "symmetry": "A2g", "allowed_in": "neither Raman nor infrared", "gruneisen_parameter": 0.39, "slope_cm-1_per_GPa": 1.9, "kinetic_energy_and_motion": "Ni 68%, O 24%"}, {"frequency_cm-1": 305, "symmetry": "A1g", "allowed_in": "Raman", "gruneisen_parameter": 0.52, "slope_cm-1_per_GPa": 2.5, "kinetic_energy_and_motion": "O 79%, Sb 21%"}, {"frequency_cm-1": 326, "symmetry": "Eg", "allowed_in": "Raman", "gruneisen_parameter": 0.72, "slope_cm-1_per_GPa": 3.6, "kinetic_energy_and_motion": "O 99%; stretches Ni–O"}, {"frequency_cm-1": 336, "symmetry": "Eu", "allowed_in": "infrared", "gruneisen_parameter": 0.9, "slope_cm-1_per_GPa": 4.7, "kinetic_energy_and_motion": "O 82%"}, {"frequency_cm-1": 344, "symmetry": "B1g", "allowed_in": "Raman", "gruneisen_parameter": 0.64, "slope_cm-1_per_GPa": 3.4, "kinetic_energy_and_motion": "O 52%, Ni 39%; stretches Ni–O"}, {"frequency_cm-1": 345, "symmetry": "Eu", "allowed_in": "infrared", "gruneisen_parameter": 0.56, "slope_cm-1_per_GPa": 3.0, "kinetic_energy_and_motion": "O 54%, Ni 27%, Sb 19%; stretches Ni–O"}, {"frequency_cm-1": 368, "symmetry": "B2g", "allowed_in": "Raman", "gruneisen_parameter": 0.89, "slope_cm-1_per_GPa": 5.1, "kinetic_energy_and_motion": "O 86%"}, {"frequency_cm-1": 380, "symmetry": "A1u", "allowed_in": "neither Raman nor infrared", "gruneisen_parameter": 0.73, "slope_cm-1_per_GPa": 4.3, "kinetic_energy_and_motion": "O 89%; stretches Ni–O"}, {"frequency_cm-1": 382, "symmetry": "A2u", "allowed_in": "infrared", "gruneisen_parameter": 0.59, "slope_cm-1_per_GPa": 3.5, "kinetic_energy_and_motion": "O 75%, Ni 25%; stretches Ni–O"}, {"frequency_cm-1": 384, "symmetry": "B1u", "allowed_in": "neither Raman nor infrared", "gruneisen_parameter": 0.64, "slope_cm-1_per_GPa": 3.8, "kinetic_energy_and_motion": "O 75%, Ni 25%; stretches Ni–O"}, {"frequency_cm-1": 390, "symmetry": "A2g", "allowed_in": "neither Raman nor infrared", "gruneisen_parameter": 0.94, "slope_cm-1_per_GPa": 5.7, "kinetic_energy_and_motion": "O 83%"}, {"frequency_cm-1": 411, "symmetry": "Eg", "allowed_in": "Raman", "gruneisen_parameter": 0.7, "slope_cm-1_per_GPa": 4.5, "kinetic_energy_and_motion": "O 88%; stretches Ni–O"}, {"frequency_cm-1": 447, "symmetry": "B2u", "allowed_in": "neither Raman nor infrared", "gruneisen_parameter": 0.69, "slope_cm-1_per_GPa": 4.8, "kinetic_energy_and_motion": "O 100%; stretches Ni–O"}, {"frequency_cm-1": 473, "symmetry": "A1g", "allowed_in": "Raman", "gruneisen_parameter": 0.91, "slope_cm-1_per_GPa": 6.7, "kinetic_energy_and_motion": "O 91%; stretches Ni–O and Sb–O"}, {"frequency_cm-1": 487, "symmetry": "Eg", "allowed_in": "Raman", "gruneisen_parameter": 1.39, "slope_cm-1_per_GPa": 10.5, "kinetic_energy_and_motion": "O 96%; stretches Ni–O"}, {"frequency_cm-1": 492, "symmetry": "Eu", "allowed_in": "infrared", "gruneisen_parameter": 1.05, "slope_cm-1_per_GPa": 8.0, "kinetic_energy_and_motion": "O 90%; stretches Ni–O and Sb–O"}, {"frequency_cm-1": 493, "symmetry": "B2u", "allowed_in": "neither Raman nor infrared", "gruneisen_parameter": 1.18, "slope_cm-1_per_GPa": 9.1, "kinetic_energy_and_motion": "O 93%; stretches Ni–O"}, {"frequency_cm-1": 528, "symmetry": "A1u", "allowed_in": "neither Raman nor infrared", "gruneisen_parameter": 1.05, "slope_cm-1_per_GPa": 8.6, "kinetic_energy_and_motion": "O 98%; stretches Ni–O"}, {"frequency_cm-1": 533, "symmetry": "B2g", "allowed_in": "Raman", "gruneisen_parameter": 1.1, "slope_cm-1_per_GPa": 9.1, "kinetic_energy_and_motion": "O 93%; stretches Ni–O and Sb–O"}, {"frequency_cm-1": 573, "symmetry": "Eg", "allowed_in": "Raman", "gruneisen_parameter": 0.92, "slope_cm-1_per_GPa": 8.2, "kinetic_energy_and_motion": "O 93%; stretches Sb–O"}, {"frequency_cm-1": 575, "symmetry": "B1u", "allowed_in": "neither Raman nor infrared", "gruneisen_parameter": 0.92, "slope_cm-1_per_GPa": 8.2, "kinetic_energy_and_motion": "O 93%; stretches Sb–O"}, {"frequency_cm-1": 576, "symmetry": "A2u", "allowed_in": "infrared", "gruneisen_parameter": 0.93, "slope_cm-1_per_GPa": 8.3, "kinetic_energy_and_motion": "O 93%; stretches Sb–O"}, {"frequency_cm-1": 596, "symmetry": "A2g", "allowed_in": "neither Raman nor infrared", "gruneisen_parameter": 0.38, "slope_cm-1_per_GPa": 3.5, "kinetic_energy_and_motion": "O 92%; stretches Sb–O"}, {"frequency_cm-1": 603, "symmetry": "Eu", "allowed_in": "infrared", "gruneisen_parameter": 0.63, "slope_cm-1_per_GPa": 5.9, "kinetic_energy_and_motion": "O 93%; stretches Sb–O"}, {"frequency_cm-1": 625, "symmetry": "B1g", "allowed_in": "Raman", "gruneisen_parameter": 0.28, "slope_cm-1_per_GPa": 2.7, "kinetic_energy_and_motion": "O 95%; stretches Sb–O"}, {"frequency_cm-1": 627, "symmetry": "Eu", "allowed_in": "infrared", "gruneisen_parameter": 0.28, "slope_cm-1_per_GPa": 2.7, "kinetic_energy_and_motion": "O 92%; stretches Sb–O"}, {"frequency_cm-1": 676, "symmetry": "A1g", "allowed_in": "Raman", "gruneisen_parameter": 0.25, "slope_cm-1_per_GPa": 2.7, "kinetic_energy_and_motion": "O 95%; stretches Sb–O and Ni–O"}, {"frequency_cm-1": 692, "symmetry": "B1g", "allowed_in": "Raman", "gruneisen_parameter": 0.6, "slope_cm-1_per_GPa": 6.4, "kinetic_energy_and_motion": "O 94%; stretches Sb–O"}, {"frequency_cm-1": 703, "symmetry": "Eu", "allowed_in": "infrared", "gruneisen_parameter": 0.56, "slope_cm-1_per_GPa": 6.1, "kinetic_energy_and_motion": "O 94%; stretches Sb–O"}, {"frequency_cm-1": 718, "symmetry": "B2g", "allowed_in": "Raman", "gruneisen_parameter": 0.21, "slope_cm-1_per_GPa": 2.3, "kinetic_energy_and_motion": "O 92%; stretches Sb–O"}, {"frequency_cm-1": 740, "symmetry": "A2g", "allowed_in": "neither Raman nor infrared", "gruneisen_parameter": 0.55, "slope_cm-1_per_GPa": 6.3, "kinetic_energy_and_motion": "O 94%; stretches Sb–O"}], "bulk_modulus_GPa": 64, "percent_change_of_axes_for_1_percent_of_volume": {"a": 0.39, "c": 0.23}}, "ground_state": {"method": "r²SCAN+U", "program": "dft", "energy_above_hull_meV_per_atom": 0, "magnetic_order": "antiferromagnetic"}, "notes_on_the_results": {"notes": ["A separate calculation of its harmonic spectrum, by frozen waves, found no imaginary mode at its own wavevectors."]}, "run_times": {"this_property": ["r²SCAN+U relaxation in a fixed cell, 5 runs (28 atoms, 175 k-points, spin-polarised): from 44 s (1 step) to 91 s (5 steps) on 16 vCPUs (AMD EPYC), summing to 6.0 min.", "r²SCAN+U finite-difference Γ-point phonons with their ground state, 3 runs (28 atoms, 54 k-points, spin-polarised): 12 to 15 min each on 16 vCPUs (AMD EPYC), summing to 40 min.", "Together these used 12 vCPU-hours."]}}